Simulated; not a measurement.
{"formula": "NiGa2Al6", "space_group": "Immm", "property": "plasma frequency and Fermi velocity", "method": {"name": "r²SCAN", "program": "The DFT code and BoltzTraP2 26.3.1", "known_error": "In our tests on 28 metals, its plasma frequencies missed the measured ones by 13% in the median and were mostly too high, most of all in the magnets Fe and FeSn, at 1.7 and 2.6 times the measured."}, "notes": ["BoltzTraP2 interpolated the bands from 1634 irreducible k-points. The sums over the Fermi surface are at 300 K, without spin–orbit coupling. The plasma frequency is Drude's, unscreened. All electrons are taken to have one mean free path λ, which isn't calculated. Correlations that make electrons heavier are left out."], "values": {"plasma_frequency_eV": 5.04, "rms_fermi_velocity_1e5_m_per_s": 8.26, "resistivity_times_mean_free_path_1e-16_ohm_m2": 16.9, "lowest_plasma_frequency_eV": 4.79, "highest_plasma_frequency_eV": 5.34, "resistivity_times_mean_free_path_along_best_axis_1e-16_ohm_m2": 15.6, "resistivity_times_mean_free_path_along_worst_axis_1e-16_ohm_m2": 18.8}, "structure": {"cell": {"a": 4.138, "b": 5.984, "c": 12.448}, "sites": [["Ni", "2a", 0, 0, 0], ["Ga", "4i", 0, 0, 0.3332], ["Al", "4h", 0, 0.2757, 0.5], ["Al", "8l", 0, 0.2361, 0.1551]], "relaxed_in": "r²SCAN", "starting_structure": "a calculated one from the Alexandria database"}, "ground_state": {"method": "r²SCAN", "program": "dft", "energy_above_hull_meV_per_atom": 14, "magnetic_order": "none"}, "notes_on_the_results": {"notes": ["The plasma frequency is 5.34 eV along b, 4.98 along a and 4.79 along c, with a root mean square of 5.04. On their own k-mesh, these sums have 0.24 states per eV and atom at the Fermi level.", "The resistivity times λ is 15.6 × 10⁻¹⁶ Ω m² along b, 16.7 along a and 18.8 along c, with a harmonic mean of 16.9.", "The remaining notes are on the crystal's structure and ground state.", "The crystal's relaxation began in space group C2/m with 9 atoms in the primitive cell, and ended within 0.03 Å of the higher symmetry of space group Immm."]}, "run_times": {"this_property": ["r²SCAN single point with band energies (9 atoms, 320 k-points, bands at 93 k-points): 17 s on 4 vCPUs (Intel Xeon).", "r²SCAN single point with band energies, 6 runs (9 atoms, 320 k-points): from 7 s (bands at 320 k-points) to 30 s (bands at 578 k-points) on 16 vCPUs, summing to 1.8 min.", "BoltzTraP2, band interpolation and Boltzmann transport, 4 runs (9 atoms, 6 bands): from 10 s (93 irreducible k-points) to 23 s (1,634 irreducible k-points) on 4 vCPUs (AMD EPYC), summing to 57 s.", "Together these used 33 vCPU-minutes."]}}